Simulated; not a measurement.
{"material": "amorphous Al₅₄Na₂₅P₁₁Si₁₀ oxide", "family": "silicate glasses and oxynitrides", "design": {"base": "Al", "second": "Si", "second_percent": 10, "third": "P", "third_percent": 11, "fourth": "Na", "fourth_percent": 25, "nitrogen": 0}, "nominal_atomic_percent": {"Al": 22.41, "Na": 10.37, "O": 58.51, "P": 4.56, "Si": 4.15}, "method": "One cell of this glass, which learned potentials quenched from the melt and DFT then relaxed. One cell's values scatter about the glass's. Springs kept the hot anions from pairing. So fast a quench leaves more disorder than a real glass has, and the composition may really crystallise or unmix. VASP then calculated the cells in r²SCAN+rVV10 at one k-point, without spin. A cell counts as relaxed if no force is over 0.15 eV/Å. A learned potential proposes how the ions follow a strain or a field, and directions in which it slides are pinned. That can leave one cell's modulus a fifth too high. The moduli are Voigt's averages, an upper bound. Neighbours are counted within 1.32 times the cation's usual distance to its three nearest anions, and their means are over the cations. The mean bond length averages each kind of bond's median. The formation energy is from the elements' crystals and molecules, whose runs had their own cutoff and k-meshes, with no correction. The electrons' responses are plain r²SCAN's. The spectrum is of independent electrons on a finer mesh, with the empty bands raised by HSE06's shift. Tauc's line is fitted where α is 30,000 to 200,000 per cm, and no gap is given where it ends well below the cells' lowest transitions. The index is at 633 nm, from ε∞ in a finite field, with that spectrum's dispersion.", "check_against_measurements": {"summary": "Against measurements on dense films and bulk glasses of oxides and oxynitrides, this method's mean error, and its root-mean-square error in a change, were: density 1% low and 5% (45 cases); Young's modulus 18% low and 21% (29 cases); index 1% high and 3% (34 cases); dielectric constant κ 3% low and 37% (76 cases); Tauc gap 13% low and 23% (31 cases, and 1 with no value). Over amorphous materials of all sorts, they were 1% high and 2% for 50 bond lengths, and 1% high and 13% for 53 coordination numbers. No formation energy or thermal conductivity was compared.", "properties": {"density": {"bar": "met", "least_change_taken_as_resolved": "12%"}, "Young's modulus": {"bar": "missed, with an error in a change of 21% (23% among films), against a bar of 11% and 64% for predicting no change", "least_change_taken_as_resolved": "26%"}, "refractive index": {"bar": "missed, with an error in a change of 4.1% among films, against a bar of 3.5% and 19% for predicting no change", "least_change_taken_as_resolved": "7%"}, "dielectric constant κ": {"bar": "missed, with an error in a change of 37% (45% among films), against a bar of 15% and 90% for predicting no change", "least_change_taken_as_resolved": "45%"}, "Tauc gap": {"bar": "missed, with an error in a change of 23%, against a bar of 9% and 39% for predicting no change", "least_change_taken_as_resolved": "26%"}, "mean bond length": {"bar": "missed, with an error in a change of 2.7% among films, against a bar of 2% and 22% for predicting no change", "least_change_taken_as_resolved": "4%"}, "mean coordination number": {"bar": "missed, with an error in a change of 13% (15% among films), against a bar of 10% and 69% for predicting no change", "least_change_taken_as_resolved": "17%"}}}, "atoms_in_the_cell": {"Al": 23, "Na": 10, "O": 60, "P": 5, "Si": 4}, "density_g_per_cm3": 2.613, "youngs_modulus_gpa": 70.581, "mean_coordination": 4.452, "mean_bond_length_angstrom": 1.918, "formation_energy_ev_per_atom": -2.931, "bulk_modulus_gpa": 49.971, "shear_modulus_gpa": 27.907, "failures": [], "structure_from_the_learned_potential": {"cubic_cell_side_angstrom": 10.99, "positions_angstrom": {"Al": [[8.226, 2.414, 0.036], [4.643, 7.899, 8.455], [5.389, 10.597, 9.783], [8.096, 10.26, 10.512], [7.93, 4.944, 1.836], [0.934, 10.53, 6.048], [9.942, 8.713, 1.08], [10.289, 0.325, 1.275], [8.191, 9.925, 7.884], [7.149, 7.272, 10.482], [2.286, 7.592, 6.153], [4.411, 8.032, 0.88], [10.015, 8.446, 5.78], [8.635, 6.473, 4.674], [0.986, 5.24, 9.335], [5.355, 5.338, 1.344], [0.281, 5.507, 6.292], [0.122, 10.583, 9.466], [8.45, 9.801, 3.509], [2.567, 9.73, 8.136], [1.687, 0.604, 2.853], [3.139, 9.843, 4.836], [7.327, 7.237, 7.285]], "Na": [[6.441, 4.081, 5.479], [5.38, 10.67, 6.78], [9.935, 7.422, 8.977], [8.433, 4.59, 8.281], [2.211, 6.792, 3.101], [5.394, 7.815, 3.823], [2.911, 3.999, 6.752], [2.333, 3.528, 0.928], [7.139, 2.367, 3.059], [10.384, 3.609, 2.983]], "O": [[2.899, 8.643, 0.213], [3.338, 8.129, 4.817], [0.769, 10.219, 7.874], [5.51, 8.027, 10.474], [4.04, 0.007, 10.966], [8.467, 3.271, 1.481], [4.831, 6.138, 8.785], [4.616, 9.359, 2.014], [5.472, 1.123, 8.735], [0.573, 6.392, 10.598], [6.919, 5.998, 0.683], [8.674, 5.402, 3.363], [0.252, 1.409, 2.262], [10.919, 5.547, 8.014], [6.689, 2.704, 10.198], [0.587, 3.702, 10.186], [9.373, 1.982, 6.029], [4.283, 4.678, 0.078], [4.502, 10.89, 4.46], [8.285, 0.465, 4.128], [1.643, 10.472, 4.17], [6.846, 3.022, 7.661], [0.801, 8.594, 5.901], [9.706, 9.938, 2.32], [8.777, 8.413, 7.156], [5.874, 8.156, 7.216], [10.779, 9.938, 0.14], [7.736, 6.704, 8.93], [8.764, 8.315, 4.418], [9.51, 5.583, 0.768], [6.937, 9.546, 2.765], [4.696, 3.46, 8.792], [9.276, 2.896, 9.648], [3.164, 1.614, 3.115], [2.853, 7.946, 7.806], [0.97, 1.356, 5.918], [7.468, 6.108, 5.942], [0.851, 5.115, 1.814], [7.689, 0.029, 6.647], [0.181, 1.294, 10.092], [2.808, 10.364, 6.478], [8.765, 0.754, 0.413], [0.099, 2.658, 7.981], [6.46, 10.607, 0.386], [1.928, 5.913, 5.917], [1.968, 10.391, 9.833], [4.359, 6.659, 1.928], [8.45, 8.517, 0.101], [6.247, 4.428, 2.502], [6.97, 9.957, 9.133], [10.055, 10.371, 5.698], [5.501, 0.886, 2.463], [10.895, 7.424, 1.737], [4.285, 9.689, 8.728], [0.116, 3.877, 5.651], [2.606, 4.842, 8.961], [2.037, 10.69, 1.378], [5.183, 2.327, 4.508], [10.149, 6.609, 5.559], [9.362, 10.393, 9.105]], "P": [[2.767, 10.179, 0.158], [10.937, 6.035, 1.012], [5.999, 2.562, 8.81], [4.558, 1.247, 3.693], [10.767, 2.622, 9.488]], "Si": [[10.902, 2.446, 6.326], [8.836, 0.503, 5.631], [5.866, 10.343, 1.883], [4.139, 4.884, 9.468]]}}, "structure_relaxed_by_dft": {"cubic_cell_side_angstrom": 10.97, "positions_angstrom": {"Al": [[8.204, 2.41, 0.025], [4.631, 7.892, 8.435], [5.375, 10.59, 9.764], [8.078, 10.238, 10.485], [7.93, 4.926, 1.834], [0.935, 10.512, 6.021], [9.923, 8.697, 1.083], [10.275, 0.333, 1.251], [8.163, 9.899, 7.864], [7.132, 7.25, 10.471], [2.285, 7.581, 6.14], [4.4, 8.014, 0.9], [9.998, 8.429, 5.773], [8.627, 6.461, 4.661], [0.978, 5.232, 9.328], [5.354, 5.32, 1.367], [0.289, 5.499, 6.278], [0.114, 10.56, 9.44], [8.443, 9.79, 3.505], [2.561, 9.725, 8.119], [1.676, 0.614, 2.842], [3.143, 9.833, 4.815], [7.312, 7.211, 7.272]], "Na": [[6.426, 4.091, 5.41], [5.358, 10.657, 6.77], [9.904, 7.392, 8.971], [8.428, 4.568, 8.198], [2.253, 6.686, 3.152], [5.389, 7.826, 3.825], [2.928, 4.0, 6.752], [2.304, 3.525, 0.9], [7.141, 2.361, 3.072], [10.361, 3.603, 2.946]], "O": [[2.887, 8.621, 0.237], [3.346, 8.119, 4.813], [0.772, 10.227, 7.847], [5.501, 8.014, 10.48], [4.023, 10.97, 10.944], [8.448, 3.252, 1.477], [4.812, 6.141, 8.78], [4.598, 9.359, 2.018], [5.456, 1.131, 8.724], [0.57, 6.379, 10.594], [6.917, 5.975, 0.69], [8.681, 5.39, 3.35], [0.245, 1.423, 2.245], [10.9, 5.54, 8.001], [6.679, 2.718, 10.166], [0.583, 3.692, 10.17], [9.351, 1.976, 6.056], [4.281, 4.673, 0.095], [4.503, 10.885, 4.454], [8.274, 0.482, 4.113], [1.642, 10.454, 4.153], [6.819, 3.02, 7.631], [0.801, 8.58, 5.89], [9.694, 9.937, 2.311], [8.758, 8.39, 7.144], [5.863, 8.138, 7.192], [10.748, 9.911, 0.126], [7.714, 6.679, 8.919], [8.749, 8.3, 4.407], [9.505, 5.542, 0.773], [6.932, 9.534, 2.756], [4.686, 3.461, 8.778], [9.261, 2.889, 9.622], [3.16, 1.608, 3.104], [2.841, 7.936, 7.795], [0.967, 1.35, 5.881], [7.462, 6.085, 5.932], [0.863, 5.111, 1.824], [7.655, 0.02, 6.626], [0.177, 1.285, 10.083], [2.81, 10.345, 6.459], [8.748, 0.749, 0.395], [0.12, 2.635, 7.975], [6.446, 10.605, 0.378], [1.937, 5.9, 5.893], [1.956, 10.348, 9.816], [4.369, 6.647, 1.959], [8.426, 8.495, 0.104], [6.251, 4.417, 2.527], [6.946, 9.94, 9.113], [10.03, 10.351, 5.688], [5.499, 0.899, 2.461], [10.857, 7.402, 1.751], [4.277, 9.676, 8.712], [0.11, 3.872, 5.652], [2.596, 4.83, 8.962], [2.019, 10.687, 1.364], [5.167, 2.344, 4.493], [10.133, 6.597, 5.555], [9.339, 10.37, 9.075]], "P": [[2.753, 10.152, 0.16], [10.918, 6.02, 1.026], [5.983, 2.567, 8.787], [4.552, 1.257, 3.686], [10.75, 2.611, 9.473]], "Si": [[10.89, 2.437, 6.322], [8.811, 0.508, 5.626], [5.858, 10.337, 1.879], [4.131, 4.879, 9.465]]}}, "run_times": ["melt and quench on the learned potential PET-MAD-S 1.6 (with VASP's single points, to correct its pressure), 6 runs (100 to 103 atoms): 6,574 to 7,726 s each on 4 vCPUs (AMD EPYC).", "r²SCAN+rVV10 relaxation in VASP, 6 runs (100 to 103 atoms): 414 to 1,843 s each on 16 vCPUs (AMD EPYC, Intel Xeon).", "r²SCAN response to a field in VASP, 4 runs (101 to 103 atoms): 1,220 to 1,717 s each on 16 vCPUs (AMD EPYC).", "r²SCAN response to a field in VASP (again, by damped steps, as the Born charges had missed their sum rule) (102 atoms): 2,343 s on 16 vCPUs (AMD EPYC).", "r²SCAN+rVV10 force constants in VASP, 4 runs (101 to 103 atoms): 859 to 2,131 s each on 16 vCPUs (AMD EPYC, Intel Xeon).", "r²SCAN+rVV10 elastic constants in VASP, 6 runs (100 to 103 atoms): 1,341 to 2,232 s each on 16 vCPUs (AMD EPYC, Intel Xeon).", "HSE06 levels in VASP, 4 runs (101 to 103 atoms): 95 to 167 s each on 16 vCPUs (AMD EPYC, Intel Xeon).", "r²SCAN optical spectrum in VASP, 4 runs (101 to 103 atoms): 501 to 648 s each on 16 vCPUs (AMD EPYC, Intel Xeon)."]}